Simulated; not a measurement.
{"material": "Zn(0001) on Ga₂O₃(100) (β-gallia structure)", "family": "metal films on oxides and halides", "design": {"metal": "Zn(0001)", "substrate": "Ga2O3(100)"}, "interface": "Zn(0001) on Ga₂O₃(100) (β-gallia structure)", "metal_structure": "hcp", "model": "A clean film on a clean face, at 0 K. It is strained to a common cell with at least six of its atoms to a layer, and never to a smaller one or a multiple of that, even where the two lattices match, so it usually meets the face at many different sites. The work of adhesion is the work to part them, or twice the metal's surface energy if that is less. The contact angle follows from it by the Young–Dupré equation.", "method": "r²SCAN+rVV10 with PAW at 450 eV, in the DFT code. The learned potential PET-MAD searched for the face's reconstruction and the film's placing, and DFT relaxed the lowest that it found, with the ceramic's lower half held and the film's outer layers rigid. There is no dipole correction. Each material's crystal and surface energy, and an insulator's band edges, were calculated once beforehand, and aren't among this design's timed runs.", "check_against_measurements": {"summary": "The work of adhesion was compared with published wetting, mostly read at second hand (Harding 1970, Ogino 1973, Li 1992, Gladkikh 2015, and others). Nearly all is of liquid drops, whose works were divided by 0.78, the median ratio of the liquids' measured tensions to the calculated surface energies. On 46 pairs, changes were 0.73 J/m² off, against 0.84 for predicting none, but changes of substrate alone were no better than predicting none, and Fe, Co and Ni on silica came out about 1 J/m² too low. So the least change is supported only for a change of metal. A single contact angle, fitted to all pairs, does better, at 0.60. Pairs that reacted in the laboratory were left out, though some are allowed here, such as Ti on MgO. The angle was not scored, and the height and the barrier are unchecked. Three pairs that were found later, on Y₂O₃ and BaTiO₃, were missed by 0.4 to 0.6 J/m², and leave those figures nearly as they are. Only 16 of the listed crystals were compared, so the rest are unchecked, as are films of Sb, Bi and compounds.", "properties": {"work of adhesion": {"bar": "missed, with an error in a change of 0.73 J/m² where at most 0.45 was allowed, and 73% of signs right where 80% were needed", "least_change_taken_as_resolved": "0.8 J/m²"}}, "failed": {"a work of adhesion's change between two substrates": "an error in a change of 0.68 J/m², against a bar of 0.45 and 0.60 for predicting no change"}}, "warnings": ["A barrier below about 1 eV may be no barrier at all, since r²SCAN's Fermi level stops near its own conduction edge, which lies up to 0.8 eV below HSE06's."], "work_of_adhesion_J_per_m2": 0.48, "work_to_part_J_per_m2": 0.48, "work_to_part_before_sides_relax_J_per_m2": 0.58, "work_to_part_by_PET_MAD_J_per_m2": 0.32, "given_back_as_sides_relax_J_per_m2": {"film": 0.07, "ceramic": 0.03}, "contact_angle_degrees": 99, "metal_surface_energy_J_per_m2": 0.58, "ceramic_surface_energy_mean_of_both_faces_J_per_m2": 0.88, "first_layer_above_highest_ceramic_atom_angstrom": 2.79, "first_layer_to_nearest_ceramic_atom": {"Zn–O": {"least_angstrom": 2.37, "mean_angstrom": 3.1, "film_atoms": 18, "film_atoms_near_the_least": 4, "near_means_within_angstrom": 0.35}, "Zn–Ga": {"least_angstrom": 3.27, "mean_angstrom": 3.54, "film_atoms": 18, "film_atoms_near_the_least": 12, "near_means_within_angstrom": 0.35}}, "in_the_top_angstrom_of_a_cell_of_the_bare_face": "2 O and 2 Ga", "area_angstrom2": 105.4, "film_principal_strains": [0.0277, -0.0395], "angle_as_laid_between_film_shortest_in_plane_bond_and_face_shortest_repeat_degrees": 28.6, "k_mesh": [3, 2, 1], "electron_barrier_with_HSE06_edges_eV": 0.38, "ceramic_HSE06_gap_on_its_mesh_eV": 4.26, "barrier_range_over_the_middle_atoms_eV": 0.55, "barrier_definition": "The bulk's HSE06 conduction edge, lined up on the electrostatic potential at the slab's middle atoms, less the slab's r²SCAN+rVV10 Fermi level. The range is the span of those atoms' line-ups. That span is between single sites of a thin, relaxed slab, and isn't the mean's error. In 173 test designs the innermost atoms alone moved the mean by at most about 0.25 eV.", "bulk_HSE06_and_r2SCAN_edges_seconds_on_16_CPUs": 66, "crystals": ["Ga₂O₃ is indexed in C2/m, with a = 12.210 Å, b = 3.032 Å, c = 5.794 Å, β = 103.8°, as DFT relaxed it."], "structure_relaxed_by_PET_MAD": {"cell_angstrom": [[-9.097, 0.0, 0.0], [-3.032, -11.588, 0.0], [0.0, 0.0, 31.341]], "elements": ["O", "O", "O", "O", "O", "O", "O", "O", "O", "O", "O", "O", "Ga", "Ga", "Ga", "Ga", "Ga", "Ga", "Ga", "Ga", "Ga", "Ga", "Ga", "Ga", "O", "O", "O", "O", "O", "O", "O", "O", "O", "O", "O", "O", "Ga", "Ga", "Ga", "Ga", "Ga", "Ga", "Ga", "Ga", "Ga", "Ga", "Ga", "Ga", "O", "O", "O", "O", "O", "O", "O", "O", "O", "O", "O", "O", "O", "O", "O", "O", "O", "O", "O", "O", "O", "O", "O", "O", "Ga", "Ga", "Ga", "Ga", "Ga", "Ga", "Ga", "Ga", "Ga", "Ga", "Ga", "Ga", "O", "O", "O", "O", "O", "O", "O", "O", "O", "O", "O", "O", "Ga", "Ga", "Ga", "Ga", "Ga", "Ga", "Ga", "Ga", "Ga", "Ga", "Ga", "Ga", "O", "O", "O", "O", "O", "O", "O", "O", "O", "O", "O", "O", "Zn", "Zn", "Zn", "Zn", "Zn", "Zn", "Zn", "Zn", "Zn", "Zn", "Zn", "Zn", "Zn", "Zn", "Zn", "Zn", "Zn", "Zn", "Zn", "Zn", "Zn", "Zn", "Zn", "Zn", "Zn", "Zn", "Zn", "Zn", "Zn", "Zn", "Zn", "Zn", "Zn", "Zn", "Zn", "Zn", "Zn", "Zn", "Zn", "Zn", "Zn", "Zn", "Zn", "Zn", "Zn", "Zn", "Zn", "Zn", "Zn", "Zn", "Zn", "Zn", "Zn", "Zn", "Zn", "Zn", "Zn", "Zn", "Zn", "Zn", "Zn", "Zn", "Zn", "Zn", "Zn", "Zn", "Zn", "Zn", "Zn", "Zn", "Zn", "Zn"], "positions_angstrom": [[-9.098, -0.172, 5.5], [-6.066, -0.172, 5.5], [-9.098, -5.966, 5.5], [-3.034, -0.172, 5.5], [-6.066, -5.966, 5.5], [-3.034, -5.966, 5.5], [-9.095, -2.681, 5.521], [-6.063, -2.681, 5.521], [-9.095, -8.475, 5.521], [-3.031, -2.681, 5.521], [-6.063, -8.475, 5.521], [-3.031, -8.475, 5.521], [-7.582, -1.424, 5.765], [-4.549, -1.424, 5.765], [-7.582, -7.218, 5.765], [-1.517, -1.424, 5.765], [-4.549, -7.218, 5.765], [-10.614, -7.218, 5.765], [-9.096, -4.329, 6.404], [-6.063, -4.329, 6.404], [-9.096, -10.123, 6.404], [-3.031, -4.329, 6.404], [-6.063, -10.123, 6.404], [-3.031, -10.123, 6.404], [-7.58, -4.338, 7.475], [-4.548, -4.338, 7.475], [-7.58, -10.132, 7.475], [-1.515, -4.338, 7.475], [-4.548, -10.132, 7.475], [-10.612, -10.132, 7.475], [-7.58, -1.391, 7.658], [-4.548, -1.391, 7.658], [-7.58, -7.186, 7.658], [-1.515, -1.391, 7.658], [-4.548, -7.186, 7.658], [-10.612, -7.186, 7.658], [-9.096, -1.428, 8.669], [-6.064, -1.428, 8.669], [-9.096, -7.222, 8.669], [-3.032, -1.428, 8.669], [-6.064, -7.222, 8.669], [-3.032, -7.222, 8.669], [-7.581, -4.239, 9.451], [-4.548, -4.239, 9.451], [-7.581, -10.033, 9.451], [-1.516, -4.239, 9.451], [-4.548, -10.033, 9.451], [-10.613, -10.033, 9.451], [-9.097, -3.031, 9.529], [-6.064, -3.031, 9.529], [-9.097, -8.825, 9.529], [-3.032, -3.031, 9.529], [-6.064, -8.825, 9.529], [-3.032, -8.825, 9.529], [-9.097, -5.636, 9.618], [-6.064, -5.636, 9.618], [-9.097, -11.43, 9.618], [-3.032, -5.636, 9.618], [-6.064, -11.43, 9.618], [-3.032, -11.43, 9.618], [-7.579, -4.464, 11.482], [-4.547, -4.463, 11.484], [-7.584, -10.262, 11.48], [-1.513, -4.464, 11.481], [-4.545, -10.262, 11.48], [-10.612, -10.264, 11.477], [-7.583, -1.247, 11.563], [-4.548, -1.249, 11.568], [-7.579, -7.036, 11.567], [-1.516, -1.247, 11.567], [-4.54, -7.038, 11.564], [-10.609, -7.036, 11.559], [-9.098, -0.046, 11.617], [-6.065, -0.048, 11.62], [-9.093, -5.836, 11.618], [-3.035, -0.044, 11.624], [-6.06, -5.837, 11.625], [-3.029, -5.835, 11.621], [-7.58, -2.863, 12.387], [-4.547, -2.863, 12.398], [-7.579, -8.656, 12.383], [-1.515, -2.861, 12.389], [-4.541, -8.656, 12.383], [-10.609, -8.656, 12.37], [-9.095, -2.896, 13.446], [-6.069, -2.867, 13.445], [-9.102, -8.687, 13.432], [-3.025, -2.922, 13.446], [-6.06, -8.691, 13.421], [-3.019, -8.693, 13.433], [-9.091, -5.741, 13.621], [-6.052, -5.725, 13.617], [-9.104, -11.533, 13.623], [-3.02, -5.757, 13.626], [-6.071, -11.555, 13.617], [-3.032, -11.548, 13.621], [-7.567, -5.745, 14.655], [-4.54, -5.76, 14.664], [-7.583, -11.553, 14.663], [-1.506, -5.775, 14.649], [-4.556, -11.57, 14.654], [-10.616, -11.546, 14.648], [-9.093, -2.871, 15.323], [-6.044, -2.879, 15.326], [-9.052, -8.658, 15.306], [-3.05, -2.86, 15.326], [-6.062, -8.663, 15.302], [-3.068, -8.674, 15.308], [-7.594, -1.549, 15.673], [-4.558, -1.599, 15.582], [-7.567, -7.383, 15.562], [-1.523, -1.639, 15.56], [-4.551, -7.404, 15.565], [-10.604, -7.399, 15.626], [-7.568, -4.1, 15.583], [-4.533, -4.134, 15.605], [-7.572, -9.921, 15.587], [-1.492, -4.194, 15.692], [-4.555, -9.943, 15.585], [-10.614, -9.932, 15.643], [-7.767, -1.038, 17.896], [-10.15, -2.242, 18.664], [-10.379, -4.714, 17.873], [-10.519, -7.329, 17.907], [-10.663, -10.007, 17.909], [-12.377, -0.937, 18.63], [-12.489, -3.521, 18.765], [-12.634, -6.092, 18.652], [-12.767, -8.675, 18.656], [-9.918, 0.325, 18.557], [-14.739, -2.261, 18.768], [-14.888, -4.856, 18.638], [-15.084, -7.416, 18.654], [-15.24, -9.974, 18.634], [-7.979, -3.527, 18.654], [-17.356, -6.086, 18.592], [-17.522, -8.682, 18.669], [-14.635, 0.314, 18.681], [-8.477, 0.412, 21.084], [-10.827, -0.871, 21.011], [-11.004, -3.458, 21.125], [-11.168, -6.026, 21.094], [-11.334, -8.601, 21.074], [-13.037, 0.4, 21.095], [-13.208, -2.171, 21.097], [-13.37, -4.759, 21.06], [-13.528, -7.329, 21.008], [-13.691, -9.895, 20.991], [-15.429, -0.902, 21.064], [-15.59, -3.489, 21.099], [-15.752, -6.061, 21.096], [-15.917, -8.625, 21.102], [-8.658, -2.17, 21.038], [-8.859, -4.774, 21.0], [-9.03, -7.344, 20.987], [-18.292, -9.923, 21.012], [-7.795, -0.896, 23.471], [-10.153, -2.184, 23.471], [-10.322, -4.759, 23.471], [-10.49, -7.334, 23.471], [-10.659, -9.909, 23.471], [-12.343, -0.896, 23.471], [-12.512, -3.471, 23.471], [-12.68, -6.046, 23.471], [-12.849, -8.622, 23.471], [-9.985, 0.392, 23.471], [-14.702, -2.184, 23.471], [-14.87, -4.759, 23.471], [-15.039, -7.334, 23.471], [-15.207, -9.909, 23.471], [-7.963, -3.471, 23.471], [-17.229, -6.046, 23.471], [-17.397, -8.622, 23.471], [-14.533, 0.392, 23.471], [-8.469, 0.392, 25.841], [-10.827, -0.896, 25.841], [-10.996, -3.471, 25.841], [-11.164, -6.046, 25.841], [-11.332, -8.622, 25.841], [-13.017, 0.392, 25.841], [-13.186, -2.184, 25.841], [-13.354, -4.759, 25.841], [-13.522, -7.334, 25.841], [-13.691, -9.909, 25.841], [-15.376, -0.896, 25.841], [-15.544, -3.471, 25.841], [-15.712, -6.046, 25.841], [-15.881, -8.622, 25.841], [-8.637, -2.184, 25.841], [-8.806, -4.759, 25.841], [-8.974, -7.334, 25.841], [-18.239, -9.909, 25.841]]}, "structure_relaxed_by_DFT": {"cell_angstrom": [[-9.097, 0.0, 0.0], [-3.032, -11.588, 0.0], [0.0, 0.0, 31.341]], "elements": ["O", "O", "O", "O", "O", "O", "O", "O", "O", "O", "O", "O", "Ga", "Ga", "Ga", "Ga", "Ga", "Ga", "Ga", "Ga", "Ga", "Ga", "Ga", "Ga", "O", "O", "O", "O", "O", "O", "O", "O", "O", "O", "O", "O", "Ga", "Ga", "Ga", "Ga", "Ga", "Ga", "Ga", "Ga", "Ga", "Ga", "Ga", "Ga", "O", "O", "O", "O", "O", "O", "O", "O", "O", "O", "O", "O", "O", "O", "O", "O", "O", "O", "O", "O", "O", "O", "O", "O", "Ga", "Ga", "Ga", "Ga", "Ga", "Ga", "Ga", "Ga", "Ga", "Ga", "Ga", "Ga", "O", "O", "O", "O", "O", "O", "O", "O", "O", "O", "O", "O", "Ga", "Ga", "Ga", "Ga", "Ga", "Ga", "Ga", "Ga", "Ga", "Ga", "Ga", "Ga", "O", "O", "O", "O", "O", "O", "O", "O", "O", "O", "O", "O", "Zn", "Zn", "Zn", "Zn", "Zn", "Zn", "Zn", "Zn", "Zn", "Zn", "Zn", "Zn", "Zn", "Zn", "Zn", "Zn", "Zn", "Zn", "Zn", "Zn", "Zn", "Zn", "Zn", "Zn", "Zn", "Zn", "Zn", "Zn", "Zn", "Zn", "Zn", "Zn", "Zn", "Zn", "Zn", "Zn", "Zn", "Zn", "Zn", "Zn", "Zn", "Zn", "Zn", "Zn", "Zn", "Zn", "Zn", "Zn", "Zn", "Zn", "Zn", "Zn", "Zn", "Zn", "Zn", "Zn", "Zn", "Zn", "Zn", "Zn", "Zn", "Zn", "Zn", "Zn", "Zn", "Zn", "Zn", "Zn", "Zn", "Zn", "Zn", "Zn"], "positions_angstrom": [[-9.098, -0.172, 5.5], [-6.066, -0.172, 5.5], [-9.098, -5.966, 5.5], [-3.034, -0.172, 5.5], [-6.066, -5.966, 5.5], [-3.034, -5.966, 5.5], [-9.095, -2.681, 5.521], [-6.063, -2.681, 5.521], [-9.095, -8.475, 5.521], [-3.031, -2.681, 5.521], [-6.063, -8.475, 5.521], [-3.031, -8.475, 5.521], [-7.582, -1.424, 5.765], [-4.549, -1.424, 5.765], [-7.582, -7.218, 5.765], [-1.517, -1.424, 5.765], [-4.549, -7.218, 5.765], [-10.614, -7.218, 5.765], [-9.096, -4.329, 6.404], [-6.063, -4.329, 6.404], [-9.096, -10.123, 6.404], [-3.031, -4.329, 6.404], [-6.063, -10.123, 6.404], [-3.031, -10.123, 6.404], [-7.58, -4.338, 7.475], [-4.548, -4.338, 7.475], [-7.58, -10.132, 7.475], [-1.515, -4.338, 7.475], [-4.548, -10.132, 7.475], [-10.612, -10.132, 7.475], [-7.58, -1.391, 7.658], [-4.548, -1.391, 7.658], [-7.58, -7.186, 7.658], [-1.515, -1.391, 7.658], [-4.548, -7.186, 7.658], [-10.612, -7.186, 7.658], [-9.096, -1.428, 8.669], [-6.064, -1.428, 8.669], [-9.096, -7.222, 8.669], [-3.032, -1.428, 8.669], [-6.064, -7.222, 8.669], [-3.032, -7.222, 8.669], [-7.581, -4.239, 9.451], [-4.548, -4.239, 9.451], [-7.581, -10.033, 9.451], [-1.516, -4.239, 9.451], [-4.548, -10.033, 9.451], [-10.613, -10.033, 9.451], [-9.097, -3.031, 9.529], [-6.064, -3.031, 9.529], [-9.097, -8.825, 9.529], [-3.032, -3.031, 9.529], [-6.064, -8.825, 9.529], [-3.032, -8.825, 9.529], [-9.097, -5.636, 9.618], [-6.064, -5.636, 9.618], [-9.097, -11.43, 9.618], [-3.032, -5.636, 9.618], [-6.064, -11.43, 9.618], [-3.032, -11.43, 9.618], [-7.581, -4.464, 11.45], [-4.548, -4.463, 11.452], [-7.583, -10.26, 11.45], [-1.514, -4.464, 11.451], [-4.546, -10.26, 11.45], [-10.613, -10.261, 11.448], [-7.583, -1.258, 11.524], [-4.548, -1.26, 11.527], [-7.582, -7.051, 11.524], [-1.516, -1.258, 11.523], [-4.545, -7.051, 11.524], [-10.612, -7.048, 11.519], [-9.098, -0.054, 11.63], [-6.064, -0.057, 11.63], [-9.095, -5.846, 11.63], [-3.033, -0.054, 11.632], [-6.063, -5.849, 11.632], [-3.032, -5.845, 11.631], [-7.581, -2.865, 12.39], [-4.546, -2.864, 12.4], [-7.581, -8.658, 12.39], [-1.513, -2.862, 12.392], [-4.542, -8.658, 12.39], [-10.61, -8.656, 12.377], [-9.095, -2.893, 13.421], [-6.068, -2.874, 13.418], [-9.103, -8.684, 13.414], [-3.025, -2.913, 13.42], [-6.062, -8.688, 13.404], [-3.02, -8.69, 13.413], [-9.097, -5.744, 13.579], [-6.064, -5.733, 13.574], [-9.103, -11.533, 13.577], [-3.028, -5.755, 13.579], [-6.067, -11.552, 13.575], [-3.034, -11.543, 13.578], [-7.576, -5.745, 14.634], [-4.549, -5.756, 14.632], [-7.583, -11.554, 14.632], [-1.514, -5.764, 14.626], [-4.554, -11.566, 14.634], [-10.616, -11.549, 14.624], [-9.094, -2.867, 15.328], [-6.054, -2.866, 15.326], [-9.066, -8.658, 15.317], [-3.04, -2.871, 15.327], [-6.062, -8.663, 15.312], [-3.057, -8.664, 15.315], [-7.586, -1.569, 15.568], [-4.55, -1.603, 15.508], [-7.572, -7.389, 15.496], [-1.519, -1.628, 15.5], [-4.549, -7.4, 15.496], [-10.608, -7.397, 15.547], [-7.576, -4.107, 15.522], [-4.546, -4.129, 15.53], [-7.576, -9.92, 15.517], [-1.506, -4.167, 15.594], [-4.55, -9.933, 15.518], [-10.614, -9.929, 15.571], [-7.794, -0.97, 18.057], [-10.159, -2.217, 18.469], [-10.36, -4.763, 18.027], [-10.514, -7.344, 17.97], [-10.676, -9.985, 17.941], [-12.366, -0.932, 18.471], [-12.518, -3.515, 18.564], [-12.682, -6.096, 18.498], [-12.819, -8.674, 18.517], [-9.975, 0.343, 18.45], [-14.726, -2.238, 18.561], [-14.887, -4.824, 18.476], [-15.063, -7.39, 18.475], [-15.236, -9.953, 18.472], [-7.984, -3.529, 18.451], [-17.29, -6.091, 18.476], [-17.482, -8.67, 18.526], [-14.584, 0.34, 18.524], [-8.486, 0.406, 20.871], [-10.847, -0.893, 20.859], [-11.016, -3.474, 20.881], [-11.185, -6.04, 20.884], [-11.342, -8.609, 20.855], [-13.05, 0.396, 20.891], [-13.218, -2.175, 20.885], [-13.384, -4.761, 20.869], [-13.544, -7.335, 20.854], [-13.71, -9.909, 20.847], [-15.428, -0.902, 20.874], [-15.59, -3.485, 20.896], [-15.756, -6.057, 20.889], [-15.919, -8.624, 20.881], [-8.661, -2.173, 20.852], [-8.854, -4.765, 20.845], [-9.026, -7.339, 20.847], [-18.288, -9.919, 20.862], [-7.816, -0.899, 23.219], [-10.175, -2.187, 23.219], [-10.343, -4.762, 23.219], [-10.512, -7.337, 23.219], [-10.68, -9.912, 23.219], [-12.365, -0.899, 23.219], [-12.533, -3.474, 23.219], [-12.702, -6.05, 23.219], [-12.87, -8.625, 23.219], [-10.006, 0.388, 23.219], [-14.723, -2.187, 23.219], [-14.892, -4.762, 23.219], [-15.06, -7.337, 23.219], [-15.229, -9.912, 23.219], [-7.985, -3.474, 23.219], [-17.25, -6.05, 23.219], [-17.419, -8.625, 23.219], [-14.555, 0.388, 23.219], [-8.49, 0.388, 25.589], [-10.849, -0.899, 25.589], [-11.017, -3.474, 25.589], [-11.186, -6.05, 25.589], [-11.354, -8.625, 25.589], [-13.039, 0.388, 25.589], [-13.207, -2.187, 25.589], [-13.376, -4.762, 25.589], [-13.544, -7.337, 25.589], [-13.712, -9.912, 25.589], [-15.397, -0.899, 25.589], [-15.566, -3.474, 25.589], [-15.734, -6.05, 25.589], [-15.902, -8.625, 25.589], [-8.659, -2.187, 25.589], [-8.827, -4.762, 25.589], [-8.996, -7.337, 25.589], [-18.261, -9.912, 25.589]]}, "run_times": ["search of a film's placings with PET-MAD (192 atoms): 203 s on 16 vCPUs (AMD EPYC).", "r²SCAN+rVV10 relaxation of a slab, 5 runs (72 to 192 atoms): 60 to 662 s each on 16 vCPUs (AMD EPYC).", "r²SCAN+rVV10 levels of a slab (192 atoms): 113 s on 16 vCPUs (AMD EPYC)."]}